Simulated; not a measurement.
{"film": "amorphous Al₂O₃", "guest": "Ti", "charge": "+3", "method": "Plane-wave PAW DFT in our DFT code, at Γ, in fixed periodic cells with one added atom of the guest. Many starts were proposed by a learned potential, and r²SCAN found every structure here, with a cutoff of 330 eV, coarse grids and a held total spin. Energies are single points at those structures, with a free spin and the program's search for lower electronic states, in r²SCAN, r²SCAN+rVV10 and PBEsol at 570 eV, and in HSE06 and DD-PBE0 at 510 eV. (The cutoffs are smooth, and the program's warnings quote their upper ends, 10% higher.) Another method may prefer another site, spin or path than r²SCAN's. DD-PBE0 is PBE0 with 1/ε∞ of exact exchange, here 0.36. A full shell with a wide gap was tested for a magnetic state only in r²SCAN. There is no spin–orbit coupling, and no thermal or zero-point term. A cell's highest filled and lowest empty Kohn–Sham levels are given where they lie at the guest, shifted for its images, which can put them outside the gap.", "cells": "The film is modelled by 6 periodic cells, with no surface, which were chosen from 8 for a low energy and a wide gap. First the learned potential PET-MAD-S 1.6 quenched them from the melt at a median rate of about 60 K/ps, with springs to keep hot anions from pairing. r²SCAN, in an earlier build of our DFT code, then aged each by keeping whichever of over 100 local disturbances lowered it, and r²SCAN+rVV10 relaxed it to zero stress. This record uses 4 of them.", "check_against_measurements": "This film and charge haven't been checked. In the method's main check, which it missed, singly charged ions' barriers in SiO₂ and As₂Se₃ were about a quarter too low. Six looser comparisons were from 56% too low to 31% too high, and four disputed or doubtful measurements were missed by factors of 2 to 9.", "known_errors": "Cells' barriers scatter by a median 21% of their mean. A missed chain leaves a barrier too high, and a missed site too low. Searched twice as hard from another seed, 11 barriers under 2.8 eV moved by a mean of 7% (37% at worst). Higher ones are usually too high: 11 moved by a mean of 12% (39% at worst), mostly downwards. The RPA, at r²SCAN's structures, differed from 113 full shells' barriers by a mean of 4%, and VASP's r²SCAN from 14 barriers by 1%. In cells four times as large, 9 barriers at charge +1 moved by a mean of 1.4%, and 3 other saddles weren't found again. Real films have rarer and deeper traps, and other defects, than a few small cells do.", "film_alone": {"atoms_in_a_cell": {"Al": 44, "O": 66}, "density_g_per_cm3": 3.18, "r²SCAN_permittivity_at_Γ_as_a_median_of_three_cells": {"static": 7.99, "optical": 2.79}, "gap_at_Γ_eV": {"r²SCAN": 4.46, "r²SCAN+rVV10": 4.38, "PBEsol": 3.7, "HSE06": 5.53, "DD-PBE0": 7.41}}, "definitions": "A cell's barrier is the highest top on the lowest chain of hops found that takes the guest from its lowest site to a site at least 10 Å away, and counts from the lowest site. The search, in r²SCAN, pulled the guest from the low sites in many directions, ran elastic bands between some of them, converged the saddles that mattered, and relaxed to both sides of each. The other methods were run only at the first site and r²SCAN's one or two highest tops, so they can miss their own highest. It's that atom's own barrier, with no field and no other defect. The charge is the whole cell's, and the barrier has no correction for its images. The film's strain energy is that of its atoms as they stand, with the guest taken away, over the untouched film. Its lasting change compares the last site with the first, each emptied and relaxed. Two of the film's atoms count as bonded up to 0.33 Å over their covalent radii's sum, unless both are Si, Ge, B or P and they share two or more N, O or C neighbours. A bond is listed as broken or made only if their distance also changes by over 0.5 Å, and a metal's contacts with metals, Si or Ge aren't listed.", "this_charge's_mean_energy_over_the_stablest_at_mid-gap_eV": {"r²SCAN": 0.0, "HSE06": 0.0}, "methods_spread_percent_of_r²SCAN's": 9, "methods_agree_on_the_cells'_order": true, "rates": {"about": "log₁₀ of the rate a second of such a move, from each method's mean barrier, with an assumed prefactor of 10¹³ a second, no field, and the film and the charge unchanged. An error of 0.2 eV is 1.5 powers of ten at 400 °C.", "100 °C": {"r²SCAN": -44.7, "r²SCAN+rVV10": -44.8, "PBEsol": -39.7, "HSE06": -44.0, "DD-PBE0": -44.7, "r²SCAN's_slowest_and_fastest_cells": [-54.1, -32.3]}, "400 °C": {"r²SCAN": -19.0, "r²SCAN+rVV10": -19.0, "PBEsol": -16.2, "HSE06": -18.6, "DD-PBE0": -19.0, "r²SCAN's_slowest_and_fastest_cells": [-24.2, -12.1]}}, "by_cell": {"cell 2": {"search": "17 paths that a learned potential proposed, 552 pulls and 15 bands met 300 sites and 100 converged saddles, in 24,349 force calls, of which the last 5,048 gained little or nothing. It had gone on from a lower site that was found after it first ended.", "r²SCAN": {"lowest_site": {"film's_bonds_changed": {"broken": {"Al–O": 7}, "made": {"Al–O": 6}}, "guest's_Bader_charge_e": 2.0, "cell's_moment_μB": 1.0, "guest's_Hirshfeld_moment_μB": 0.89, "highest_filled_level": {"over_the_film's_valence_edge_eV": 1.65, "share_on_the_guest": 0.83}, "lowest_empty_level": {"over_the_film's_valence_edge_eV": 3.04, "share_on_the_guest": 0.37}, "film's_strain_energy_eV": 6.11}, "highest_top": {"distance_from_the_lowest_site_Å": 5.8, "film's_bonds_changed_since_then": {"broken": {"Al–O": 5}, "made": {"Al–O": 5}}, "guest's_Bader_charge_e": 1.9, "cell's_moment_μB": 1.0, "guest's_Hirshfeld_moment_μB": 0.83, "highest_filled_level": {"over_the_film's_valence_edge_eV": 0.8, "share_on_the_guest": 0.75}, "lowest_empty_level": {"over_the_film's_valence_edge_eV": 2.05, "share_on_the_guest": 0.75}, "film's_strain_energy_eV": 6.65}, "hops": [{"top_eV": 1.44, "next_site_eV": 0.27, "guest_moves_Å": 0.4, "film's_largest_move_Å": 2.2, "lesser_sites_passed": 2}, {"top_eV": 3.52, "top_is": "the highest point of a pull or a band, as no saddle converged", "neighbours_at_the_top_Å": "O 1.88, O 1.99, O 2.07, O 2.19, O 2.23, O 2.81, O 2.84", "next_site_eV": 1.9, "guest_moves_Å": 3.2, "film's_largest_move_Å": 1.8, "lesser_sites_passed": 2}, {"top_eV": 3.65, "top_is": "the highest point of a pull or a band, as no saddle converged", "neighbours_at_the_top_Å": "O 1.88, O 2.00, O 2.05, O 2.12, O 2.18, O 2.35, O 2.73", "next_site_eV": 2.51, "guest_moves_Å": 2.2, "film's_largest_move_Å": 1.7, "lesser_sites_passed": 3}, {"top_eV": 4.15, "next_site_eV": 2.61, "guest_moves_Å": 3.6, "film's_largest_move_Å": 1.3, "lesser_sites_passed": 3}, {"top_eV": 3.65, "top_is": "the highest point of a pull or a band, as no saddle converged", "neighbours_at_the_top_Å": "O 1.74, O 1.99, O 2.10, O 2.18, O 2.53, O 2.73", "next_site_eV": 2.4, "neighbours_there_Å": "O 1.87, O 1.96, O 2.08, O 2.23, O 2.25, O 2.39", "guest_moves_Å": 1.4, "film's_largest_move_Å": 0.8, "lesser_sites_passed": 1}, {"top_eV": 3.25, "neighbours_at_the_top_Å": "O 1.92, O 2.05, O 2.18, O 2.23, O 2.29, O 2.62, O 2.74", "next_site_eV": 0.27, "guest_moves_Å": 4.1, "film's_largest_move_Å": 1.3, "lesser_sites_passed": 2}], "film's_bonds_changed_at_the_end": {"broken": {"Al–O": 6}, "made": {"Al–O": 5}}, "lasting_change_in_the_film_eV": -1.68}}, "cell 3": {"search": "12 paths that a learned potential proposed, 621 pulls and 27 bands met 360 sites and 94 converged saddles, in 32,711 force calls, of which the last 4,272 gained little or nothing. It had gone on from a lower site that was found after it first ended.", "r²SCAN": {"lowest_site": {"film's_bonds_changed": {"broken": {"Al–O": 15}, "made": {"Al–O": 12}}, "guest's_Bader_charge_e": 2.02, "cell's_moment_μB": 1.0, "guest's_Hirshfeld_moment_μB": 0.86, "highest_filled_level": {"over_the_film's_valence_edge_eV": 1.5, "share_on_the_guest": 0.8}, "lowest_empty_level": {"over_the_film's_valence_edge_eV": 2.87, "share_on_the_guest": 0.8}, "film's_strain_energy_eV": 5.56}, "highest_top": {"distance_from_the_lowest_site_Å": 5.0, "film's_bonds_changed_since_then": {"broken": {"Al–O": 4}, "made": {"Al–O": 7}}, "neighbours_Å": "O 1.83, O 1.90, O 1.93, O 2.34, O 2.64", "guest's_Bader_charge_e": 1.99, "cell's_moment_μB": 1.0, "guest's_Hirshfeld_moment_μB": 0.85, "highest_filled_level": {"over_the_film's_valence_edge_eV": 0.41, "share_on_the_guest": 0.77}, "lowest_empty_level": {"over_the_film's_valence_edge_eV": 1.82, "share_on_the_guest": 0.77}, "film's_strain_energy_eV": 7.42}, "hops": [{"top_eV": 2.38, "neighbours_at_the_top_Å": "O 1.79, O 1.88, O 2.05, O 2.21, O 2.75", "next_site_eV": 1.67, "neighbours_there_Å": "O 1.84, O 2.03, O 2.08, O 2.13, O 2.18", "guest_moves_Å": 2.6, "film's_largest_move_Å": 0.9}, {"top_eV": 2.86, "next_site_eV": 2.63, "neighbours_there_Å": "O 1.93, O 2.05, O 2.07, O 2.13, O 2.16, O 2.36", "guest_moves_Å": 1.3, "film's_largest_move_Å": 1.2, "lesser_sites_passed": 2}, {"top_eV": 4.62, "neighbours_at_the_top_Å": "O 1.83, O 1.90, O 1.93, O 2.34, O 2.64", "next_site_eV": 4.25, "neighbours_there_Å": "O 1.89, O 1.90, O 2.06, O 2.20, O 2.40, O 2.54", "guest_moves_Å": 2.3, "film's_largest_move_Å": 1.1, "lesser_sites_passed": 1}, {"top_eV": 4.49, "neighbours_at_the_top_Å": "O 1.89, O 1.90, O 2.12, O 2.23, O 2.53, O 2.54", "next_site_eV": 1.7, "neighbours_there_Å": "O 2.02, O 2.07, O 2.08, O 2.17, O 2.19, O 2.21", "guest_moves_Å": 1.9, "film's_largest_move_Å": 1.2, "lesser_sites_passed": 2}, {"top_eV": 4.03, "neighbours_at_the_top_Å": "O 1.92, O 2.07, O 2.09, O 2.17, O 2.24, O 2.47, O 2.59", "next_site_eV": 3.39, "guest_moves_Å": 2.2, "film's_largest_move_Å": 1.5}, {"top_eV": 4.05, "top_is": "the highest point of a pull or a band, as no saddle converged", "neighbours_at_the_top_Å": "O 1.94, O 1.99, O 2.09, O 2.12, O 2.16, O 2.29", "next_site_eV": 3.94, "neighbours_there_Å": "O 1.94, O 1.99, O 2.10, O 2.12, O 2.17, O 2.24", "guest_moves_Å": 0.9, "film's_largest_move_Å": 0.7, "lesser_sites_passed": 1}], "film's_bonds_changed_at_the_end": {"broken": {"Al–O": 8}, "made": {"Al–O": 15}}, "lasting_change_in_the_film_eV": -0.87}}, "cell 4": {"search": "13 paths that a learned potential proposed, 412 pulls and 16 bands met 267 sites and 81 converged saddles, in 22,333 force calls, of which the last 5,588 gained little or nothing. It had gone on from a lower site that was found after it first ended.", "r²SCAN": {"lowest_site": {"film's_bonds_changed": {"broken": {"Al–O": 16}, "made": {"Al–O": 19}}, "guest's_Bader_charge_e": 2.07, "cell's_moment_μB": 1.0, "guest's_Hirshfeld_moment_μB": 0.91, "highest_filled_level": {"over_the_film's_valence_edge_eV": 0.65, "share_on_the_guest": 0.83}, "lowest_empty_level": {"over_the_film's_valence_edge_eV": 1.96, "share_on_the_guest": 0.83}, "film's_strain_energy_eV": 5.65}, "highest_top": {"distance_from_the_lowest_site_Å": 9.8, "film's_bonds_changed_since_then": {"broken": {"Al–O": 10}, "made": {"Al–O": 11}}, "guest's_Bader_charge_e": 1.93, "cell's_moment_μB": 1.0, "guest's_Hirshfeld_moment_μB": 0.8, "highest_filled_level": {"over_the_film's_valence_edge_eV": 1.19, "share_on_the_guest": 0.72}, "lowest_empty_level": {"over_the_film's_valence_edge_eV": 2.64, "share_on_the_guest": 0.77}, "film's_strain_energy_eV": 9.8}, "hops": [{"top_eV": 2.32, "top_is": "the highest point of a pull or a band, as no saddle converged", "next_site_eV": 1.7, "neighbours_there_Å": "O 1.92, O 1.94, O 1.99, O 2.02, O 2.13", "guest_moves_Å": 2.6, "film's_largest_move_Å": 1.0}, {"top_eV": 2.89, "neighbours_at_the_top_Å": "O 1.89, O 1.90, O 1.91, O 2.33, O 2.45, O 2.70, O 2.77", "next_site_eV": 2.51, "neighbours_there_Å": "O 1.93, O 2.05, O 2.07, O 2.12, O 2.12, O 2.24, O 2.28", "guest_moves_Å": 2.0, "film's_largest_move_Å": 1.1, "lesser_sites_passed": 2}, {"top_eV": 4.32, "next_site_eV": 2.76, "neighbours_there_Å": "O 1.96, O 2.00, O 2.04, O 2.05, O 2.10, O 2.17", "guest_moves_Å": 4.7, "film's_largest_move_Å": 1.1, "lesser_sites_passed": 4}, {"top_eV": 3.37, "neighbours_at_the_top_Å": "O 1.88, O 2.04, O 2.04, O 2.10, O 2.14, O 2.18", "next_site_eV": 2.01, "neighbours_there_Å": "O 1.88, O 2.00, O 2.07, O 2.19, O 2.20, O 2.21", "guest_moves_Å": 0.4, "film's_largest_move_Å": 1.6}, {"top_eV": 3.08, "top_is": "the highest point of a pull or a band, as no saddle converged", "neighbours_at_the_top_Å": "O 1.83, O 1.88, O 2.08, O 2.17, O 2.66", "next_site_eV": 1.42, "guest_moves_Å": 0.1, "film's_largest_move_Å": 1.0}, {"top_eV": 4.97, "next_site_eV": 4.38, "guest_moves_Å": 3.0, "film's_largest_move_Å": 1.0}], "film's_bonds_changed_at_the_end": {"broken": {"Al–O": 10}, "made": {"Al–O": 15}}, "lasting_change_in_the_film_eV": 0.49}}}, "doubts": ["Some of these results are doubtful; see the notes after them."], "notes_on_the_results": {"doubts": ["In cell 1 the guest leaves the film damaged, so a lower way probably exists, which may be a collective one.", "In cell 4 the guest leaves the film damaged, so a lower way probably exists, which may be a collective one."]}, "run_times": ["further relaxations at one charge, in r²SCAN at the searches' cutoff, in our DFT code (111 atoms): 140 s on one H200.", "a stretch of the search for hops, in r²SCAN at the searches' cutoff, in our DFT code, 2 runs (111 atoms): 746 to 1,786 s each on one H200.", "searches for saddles and their ends with a learned potential, and not DFT, 16 runs (111 atoms): 272 to 785 s each on one shared H100.", "saddles from proposed paths, in r²SCAN at the searches' cutoff, in our DFT code (111 atoms): 225 s on one H200.", "relaxations of the film with the guest taken out, in r²SCAN at the searches' cutoff, in our DFT code, 8 runs (110 atoms): 126 to 432 s each on 4 vCPUs (AMD EPYC, AMD EPYC 9755).", "single points in r²SCAN, with the search for lower states, in our DFT code, 20 runs (110 to 111 atoms): 41 to 587 s each on 8 vCPUs (AMD EPYC, AMD EPYC 9755).", "a stretch of the search for hops, in r²SCAN at the searches' cutoff, in our DFT code, 17 runs (111 atoms): 629 to 2,884 s each on one H100.", "saddles from proposed paths, in r²SCAN at the searches' cutoff, in our DFT code, 7 runs (111 atoms): 174 to 468 s each on one H100.", "bands that could complete a lower chain, in r²SCAN at the searches' cutoff, in our DFT code, 5 runs (111 atoms): 47 to 121 s each on one H100.", "single points in r²SCAN, then r²SCAN+rVV10, then PBEsol, with the search for lower states, in our DFT code, 10 runs (111 atoms): 85 to 282 s each on 8 vCPUs (AMD EPYC, AMD EPYC 9755).", "single points in HSE06, then DD-PBE0, with the search for lower states, in our DFT code, 3 runs (111 atoms): 24 to 53 s each on one H200.", "further relaxations at one charge, in r²SCAN at the searches' cutoff, in our DFT code, 3 runs (111 atoms): 86 to 98 s each on one H100.", "single points in HSE06, then DD-PBE0, with the search for lower states, in our DFT code, 7 runs (111 atoms): 26 to 39 s each on one H100."]}